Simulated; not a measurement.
{"formula": "Zr5CoRu4", "space_group": "P4/mmm", "property": "optical response and colour of a metal", "method": {"name": "r²SCAN", "program": "dft", "known_error": "In our tests on 21 metals, its reflectance near 633 nm missed the measured one by 4 percentage points in the median, but by 19 to 28 in copper, TiN and AuAl₂, and in an earlier test by 38 in VN."}, "notes": ["The spectrum is that of independent particles, without local fields or spin–orbit coupling. The free electrons' damping isn't calculated, but taken as 0.1 eV. The transitions between bands are smeared by 0.1 eV, and their lifetimes, which would smooth peaks and dips, are left out.", "A reflectance is a flat surface's at normal incidence, and the colour is that of its mirror reflection in daylight. They and ε are means over polarisations. The film is free-standing and has that mean ε, and the sunlight is AM1.5G. The sphere is far smaller than the wavelength, and a value for a range is a mean over photon energy. The dip is the lowest clear local minimum from 390 to 750 nm, and its place is only rough.", "These are the figures of the magnetic order that is given, and can change much with that order. The plasma energy and colour can be far off if the moments are false.", "The lowest plasmon is taken as the first energy at which ε₁ rises through zero with an ε₂ under 2, or under 5 if that zero is sharp. The strongest peak of energy loss can lie far higher. Over 8 eV ε₁ often grazes zero, so the plasmon can be many eV wide, and another zero could have counted. Its energy hasn't been tested against measurement.", "The remaining notes are on the crystal's structure and ground state.", "r²SCAN puts the magnetic metals Cr, Fe and Co too low in energy beside many of their compounds, so one that has been made can seem unstable, most of all where that element is among its competing phases.", "r²SCAN can give a metal moments that are too large, or that the real one lacks, and can choose the wrong order."], "caution": "The crystal's structure or ground state is in some doubt; see the notes after the results.", "values": {"unscreened_plasma_energy_of_free_electrons_eV": 4.13, "least_unscreened_plasma_energy_over_polarisations_eV": 3.52, "polarisation_of_plasmon_and_onset": "across c", "lowest_plasmon_eV": 12.68, "interband_onset_eV": null, "reflectance_percent": {"450 nm": 49, "550 nm": 49, "633 nm": 53, "650 nm": 53}, "permittivity_at_633_nm": {"ε1": 5.7, "ε2": 23}, "dip_in_reflectance": {"wavelength_nm": 480, "reflectance_percent": 49}, "interband_ε2": {"0.5 eV": 38, "0.75 eV": 28, "1 eV": 28, "1.25 eV": 27, "1.5 eV": 24, "2 eV": 22, "3 eV": 20, "5 eV": 14}, "colour_CIELAB": {"L*": 76, "a*": 2, "b*": 1, "C*": 2}, "sunlight_absorbed_by_an_opaque_piece_percent": 45, "daylight_through_a_10_nm_film_percent": 22, "width_of_hyperbolic_range_eV": 0.0, "absorption_of_a_small_sphere_in_water_um2_per_um3": {"400 to 700 nm": 10, "700 to 1350 nm": 4.8}, "mean_interband_ε2_from_800_to_2500_nm": 28}, "structure": {"cell": {"a": 3.245, "c": 16.326}, "sites": [["Zr", "1a", 0, 0, 0], ["Zr", "2g", 0, 0, 0.2009], ["Zr", "2g", 0, 0, 0.4018], ["Co", "1d", 0.5, 0.5, 0.5], ["Ru", "2h", 0.5, 0.5, 0.1003], ["Ru", "2h", 0.5, 0.5, 0.3005]], "relaxed_in": "r²SCAN", "starting_structure": "a calculated one from the Alexandria database"}, "ground_state": {"method": "r²SCAN", "program": "dft", "energy_above_hull_meV_per_atom": 6, "magnetic_order": "ferromagnetic", "kind_of_order_is_decided_in_this_method": false}, "notes_on_the_results": {"notes": ["The free electrons' plasma energy is 4.13 eV (4.4 across c and 3.5 along c). The plasmon is given for light polarised across c, where the crystal conducts best. That polarisation's ε₁ first rises through zero at 0.97 eV, but with an ε₂ of 27 that is too damped to count as a plasmon. The lowest zero that is sharp, or has little loss, is the plasmon at 12.68 eV.", "For light polarised across c, the ε₂ of the transitions between bands is already over 1 at 0.3 eV, the lowest energy that is looked at, so no onset is given. A clear window, in which it stays under 1 just above the plasmon, is looked for only where the plasmon lies under 5 eV.", "The absorption of a small sphere of it in water has no strong, clear peak between 0.5 and 5 eV, but rises to 39 μm² per μm³ by 5 eV. The sphere's plasmon needs ε₁ near −3.5 and a small ε₂.", "From 0.76 eV to 0.97 eV, ε₁ is negative for one polarisation and positive for another. But to count as hyperbolic it has to be larger in size than ε₂ in both, and no such range is 0.05 eV wide. Within that stretch it comes nearest at 0.85 eV, where ε is −5.3 + 28i across c and 5.9 + 33i along c.", "The remaining notes are on the crystal's structure and ground state.", "The magnetic order is undecided, since the lowest states are too close to rank with confidence."]}, "run_times": {"this_property": ["r²SCAN single point with independent-particle optics (10 atoms, 512 k-points, 128-point k-mesh for the optics, 175 bands, k·p interpolation between the k-points, spin-polarised): 3.6 min on 4 vCPUs (AMD EPYC)."]}}